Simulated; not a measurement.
{"formula": "Mn", "space_group": "C2/m", "property": "magnetic ordering temperature, exchange couplings and magnons", "method": {"name": "r²SCAN linear response, with a classical Monte Carlo", "program": "The DFT code and UppASD 6.0.2"}, "notes": ["The spins are turned slightly, with all the electrons free to relax, and the energy is mapped on E = −Σ J e·e over pairs of unit vectors, so a positive J favours parallel spins.", "The model leaves out anisotropy, which can hold a collinear order against a small gain.", "The Curie–Weiss temperature is much rougher than an ordering temperature, and can have the wrong sign where couplings compete.", "A coupling's neighbours are the number of such pairs that an atom of its first site has, on average.", "An element's sites are numbered as they come in the structure.", "The remaining notes are on the crystal's structure and ground state.", "r²SCAN can give a metal moments that are too large, or that the real one lacks, and can choose the wrong order.", "r²SCAN's large moments on Mn made several metals' volumes over 5% too large in our tests."], "caution": "Some of these results are doubtful; see the notes after them.", "structure": {"cell": {"a": 4.599, "b": 2.877, "c": 6.891, "beta": 104.79}, "sites": [["Mn", "2a", 0, 0, 0], ["Mn", "4i", 0.2631, 0, 0.6663]], "relaxed_in": "r²SCAN", "starting_structure": "a calculated one from the Alexandria database"}, "values": {"neel_temperature_K": null, "mean_field_temperature_K": null, "curie_weiss_temperature_K": -1820, "model_keeps_the_order": false, "magnon_bandwidth_meV": null, "mean_spins_with_what_they_induce_μB": {"Mn1": 3.78, "Mn2": 3.78}, "chief_couplings": [{"pair": "Mn2–Mn2", "distance_Å": 2.68, "neighbours": 2, "spins": "opposed", "J_meV": -19.3}, {"pair": "Mn2–Mn2", "distance_Å": 2.71, "neighbours": 4, "spins": "opposed", "J_meV": 4.9}, {"pair": "Mn2–Mn2", "distance_Å": 2.88, "neighbours": 2, "spins": "parallel", "J_meV": -86.8}, {"pair": "Mn2–Mn2", "distance_Å": 2.88, "neighbours": 1, "spins": "parallel", "J_meV": -9.5}, {"pair": "Mn1–Mn2", "distance_Å": 2.7, "neighbours": 4, "spins": "opposed", "J_meV": -17.8}, {"pair": "Mn1–Mn2", "distance_Å": 2.86, "neighbours": 2, "spins": "parallel", "J_meV": -15.7}, {"pair": "Mn1–Mn2", "distance_Å": 4.88, "neighbours": 8, "spins": "opposed", "J_meV": -10.5}, {"pair": "Mn1–Mn1", "distance_Å": 2.71, "neighbours": 4, "spins": "opposed", "J_meV": -24.5}, {"pair": "Mn1–Mn1", "distance_Å": 2.88, "neighbours": 2, "spins": "parallel", "J_meV": -91.0}, {"pair": "Mn1–Mn1", "distance_Å": 4.89, "neighbours": 4, "spins": "opposed", "J_meV": -14.3}]}, "ground_state": {"method": "r²SCAN", "program": "dft", "energy_above_hull_meV_per_atom": 8, "magnetic_order": "antiferromagnetic"}, "notes_on_the_results": {"notes": ["In this calculation it is a metal.", "All of one atom's couplings add up to: Mn1 +117, Mn2 +17.9 meV. In such a sum each counts as positive where it favours this order. The model fades them out between 12 and 24 Å, and each sum is of the faded ones, though the chief couplings are given whole. Couplings that aren't listed change these sums markedly. In the model, parallel spins lie 261 meV per spin above this order, with the structure held.", "Cooled in UppASD, the model ends in a spiral or canted state, 120 meV per spin below this order. That gain is 82.8% of the cooled state's energy. In that state the Mn2–Mn2 pairs at 2.88 Å that are parallel in this order have a mean cosine of −0.87, and the Mn1–Mn1 pairs at 2.88 Å that are parallel in this order have a mean cosine of −0.98.", "In a classical Monte Carlo (UppASD) the cooled state orders at 661 K, against 1150 K in mean field. Since that state isn't the collinear order that was calculated, neither of its temperatures is given as a value. Couplings from small turns may not hold so far from the calculated order, so they suggest only that turning some spins would lower it.", "The response is on a k-mesh of 1,056 points, with a smearing of 0.1 eV.", "A metal's distant couplings converge slowly. In our test on 142 metals of up to 16 atoms, by the force theorem, a k-mesh 1.5 times as fine, with the couplings faded out by 36 Å, changed the mean-field temperature by a median 1%. It changed those stiffnesses and magnon speeds that we would give as values by a median 3%, and one in ten by over 14%, and it reversed the order's stability against small turns in 9 of the metals.", "The remaining notes are on the crystal's structure and ground state.", "The crystal's relaxation began in space group R-3m with 3 atoms in the primitive cell, and didn't keep that symmetry.", "Another structure of this formula, in space group Im-3m, lies 8 meV per atom below the crystal."]}, "run_times": {"this_property": ["r²SCAN single point (6 atoms, 150 k-points, spin-polarised, light settings): 7 s on 4 vCPUs (AMD EPYC).", "r²SCAN single point with exchange couplings (6 atoms, 1,056 k-points, spin-polarised): 26 min on 16 vCPUs (Intel Xeon).", "UppASD, classical Heisenberg Monte Carlo temperature scan with the model's ground state (6 spins and 11,838 couplings per cell, supercells of some thousands of spins): 20 min on 4 vCPUs (AMD EPYC).", "Together these used 8.2 vCPU-hours."]}}